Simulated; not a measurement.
{"formula": "Ti2TaZn6", "space_group": "P6/mmm", "property": "a calculation that gave no result", "of": {"calculation": "magnetocrystalline anisotropy", "settings": {"functional": "r2SCAN", "self-consistent": false}}, "method": {"name": "magnetocrystalline anisotropy, for the crystal as relaxed in r²SCAN", "program": "dft"}, "caution": "The crystal's structure or ground state is in some doubt; see the notes after the results.", "structure": {"cell": {"a": 7.299, "c": 2.919}, "sites": [["Ti", "2c", "1/3", "2/3", 0], ["Ta", "1a", 0, 0, 0], ["Zn", "6k", 0.3339, 0, 0.5]], "relaxed_in": "r²SCAN", "starting_structure": "a calculated one from the Alexandria database"}, "ground_state": {"method": "r²SCAN", "program": "dft", "energy_above_hull_meV_per_atom": 87, "magnetic_order": "antiferromagnetic", "kind_of_order_is_decided_in_this_method": false}, "notes_on_the_results": {"notes": ["The anisotropy is not settled, since the spins' response to spin–orbit coupling could not be solved.", "The remaining notes are on the crystal's structure and ground state.", "The magnetic order is undecided, since the lowest states are too close to rank with confidence. DFT often gives a metal weak moments that the real one lacks, so this one's may not be real."]}, "run_times": {"this_calculation": ["r²SCAN single point with force-theorem magnetic anisotropy, stopped by an error (18 atoms, 195 k-points, spin-polarised): 41 s on 16 vCPUs (AMD EPYC)."]}}